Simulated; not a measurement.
{"formula": "Ca11Mg9Zn4", "space_group": "Cmmm", "property": "orbital make-up of the electronic states", "method": {"name": "r²SCAN, with Löwdin's projections of the states", "program": "our DFT code", "known_error": "In our tests on 61 crystals, our DFT code and VASP agreed within 0.05 eV on a centre and 1 point on a share nine times in ten, but another choice of orbitals often changes a share by 10 to 60% of itself, and typically moves a centre by 0.1 eV, or by 0.3 for an early metal's d and 0.7 for a metal's p."}, "notes": ["Our DFT code projects the states on free atoms' orbitals, made orthogonal by Löwdin's method, and our own script averages over energy, so counts and shares are approximate.", "A shell's centre is the mean energy of the middle 80% of its filled states, over all its element's atoms, and its marks are the means around their 10% and 90% points. Its count includes its share of the bonds, so a formally empty shell has one too.", "In our tests against measurement (in arXiv:1505.05245 and arXiv:2007.11150), r²SCAN put the d states of Zn and Cd 1.6 to 3.2 eV too high.", "Energies are from the Fermi level, and states are counted down to −17 eV. A shell may have gaps between its marks, so its centre is a mean and needn't be a level. Weight in a distant band can pull a mark far out, and the centre too.", "Densities of states are of both spins, and are converged to about 5%, except beside narrow peaks and in dips. Those at the Fermi level are averaged over about 0.1 eV, so beside a steep edge they take in its tail.", "The empty d shell of Ca is projected on for the shares, and not for the counts.", "The d shell of Ca is wide enough to take in part of the neighbours' states, so its weight at the Fermi level can be too high."], "caution": "Some of these results are doubtful; see the notes after them.", "structure": {"cell": {"a": 15.339, "b": 23.257, "c": 3.866}, "sites": [["Ca", "2a", 0, 0, 0], ["Ca", "4g", 0.3036, 0, 0], ["Ca", "4i", 0, 0.159, 0], ["Ca", "4i", 0, 0.3692, 0], ["Ca", "8p", 0.2431, 0.1711, 0], ["Mg", "2c", 0.5, 0, 0.5], ["Mg", "8q", 0.1041, 0.2639, 0.5], ["Mg", "8q", 0.1487, 0.0708, 0.5], ["Zn", "8q", 0.148, 0.4019, 0.5]], "relaxed_in": "r²SCAN", "starting_structure": "a calculated one from the Alexandria database"}, "values": {"filled_shells": {"Zn 3d": {"electrons_per_atom": 10.0, "centre_eV": -7.28, "lower_mark_eV": -7.3, "upper_mark_eV": -7.2}}, "states_at_the_fermi_level_per_eV_per_atom": 0.81, "mean_states_per_eV_per_atom_in_ranges_from_the_fermi_level": {"−1.5 to 0 eV": 0.57, "−0.3 to 0 eV": 0.82, "0 to 0.3 eV": 0.74, "0 to 1.5 eV": 0.63}, "shares_at_the_fermi_level_percent": {"Ca 3d": 52, "the rest": 48}, "states_at_the_fermi_level_per_eV_per_atom_of_its_element": {"Ca 3d": 0.93, "Zn 3d": 0.004}}, "ground_state": {"method": "r²SCAN", "program": "our DFT code", "energy_above_hull_meV_per_atom": 42, "magnetic_order": "none"}, "notes_on_the_results": {"notes": ["Within 1.5 eV of the Fermi level the density of states, per eV and atom and averaged over about 0.1 eV, is highest (0.85) at −0.05 eV. Within 1.5 eV of the Fermi level it is lowest (0.39) at the lower end of that range.", "The rest of the states lies in shells that aren't named, such as most elements' outer s, or in no orbital, as between the atoms. At the Fermi level it is so large that the named shells are a poor description. Most metals' empty p shells aren't projected on, so their neighbours' counts and shares take in part of that weight."]}, "run_times": {"this_property": ["Our DFT code, r²SCAN single point with density of states, 2 runs (24 atoms, 81 k-points, 425-point k-mesh for the density of states): 48 to 73 s each on 16 vCPUs (AMD EPYC).", "Of these, the runs added for the analysis of the shells (methods run: r²SCAN) used 13 vCPU-minutes.", "Of these, the runs added for the analysis of the Fermi level (methods run: r²SCAN) used 19 vCPU-minutes.", "A calculation may also rest on runs that weren't added for it."]}}